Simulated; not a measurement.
{"material": "amorphous Hf₅₂Mg₃₀Ta₁₈ oxide", "family": "amorphous high-κ oxides", "design": {"base": "Hf", "second": "Mg", "second_percent": 30, "third": "Ta", "third_percent": 18, "fourth": null, "fourth_percent": 0, "nitrogen": 0}, "nominal_atomic_percent": {"Hf": 18.64, "Mg": 10.75, "O": 64.16, "Ta": 6.45}, "method": "One cell of this glass, which learned potentials quenched from the melt and DFT then relaxed. One cell's values scatter about the glass's. Springs kept the hot anions from pairing. So fast a quench leaves more disorder than a real glass has, and the composition may really crystallise or unmix. VASP then calculated the cells in r²SCAN+rVV10 at one k-point, without spin. A cell counts as relaxed if no force is over 0.15 eV/Å. A learned potential proposes how the ions follow a strain or a field, and directions in which it slides are pinned. That can leave one cell's modulus a fifth too high. The moduli are Voigt's averages, an upper bound. Neighbours are counted within 1.32 times the cation's usual distance to its three nearest anions, and their means are over the cations. The mean bond length averages each kind of bond's median. The formation energy is from the elements' crystals and molecules, whose runs had their own cutoff and k-meshes, with no correction. The electrons' responses are plain r²SCAN's. The spectrum is of independent electrons on a finer mesh, with the empty bands raised by HSE06's shift. Tauc's line is fitted where α is 30,000 to 200,000 per cm, and no gap is given where it ends well below the cells' lowest transitions. The index is at 633 nm, from ε∞ in a finite field, with that spectrum's dispersion.", "check_against_measurements": {"summary": "Against measurements on dense films and bulk glasses of oxides and oxynitrides, this method's mean error, and its root-mean-square error in a change, were: density 1% low and 5% (45 cases); Young's modulus 18% low and 21% (29 cases); index 1% high and 3% (34 cases); dielectric constant κ 3% low and 37% (76 cases); Tauc gap 13% low and 23% (31 cases, and 1 with no value). Over amorphous materials of all sorts, they were 1% high and 2% for 50 bond lengths, and 1% high and 13% for 53 coordination numbers. No formation energy or thermal conductivity was compared.", "properties": {"density": {"bar": "met", "least_change_taken_as_resolved": "12%"}, "Young's modulus": {"bar": "missed, with an error in a change of 21% (23% among films), against a bar of 11% and 64% for predicting no change", "least_change_taken_as_resolved": "26%"}, "refractive index": {"bar": "missed, with an error in a change of 4.1% among films, against a bar of 3.5% and 19% for predicting no change", "least_change_taken_as_resolved": "7%"}, "dielectric constant κ": {"bar": "missed, with an error in a change of 37% (45% among films), against a bar of 15% and 90% for predicting no change", "least_change_taken_as_resolved": "57%"}, "Tauc gap": {"bar": "missed, with an error in a change of 23%, against a bar of 9% and 39% for predicting no change", "least_change_taken_as_resolved": "26%"}, "mean bond length": {"bar": "missed, with an error in a change of 2.7% among films, against a bar of 2% and 22% for predicting no change", "least_change_taken_as_resolved": "4%"}, "mean coordination number": {"bar": "missed, with an error in a change of 13% (15% among films), against a bar of 10% and 69% for predicting no change", "least_change_taken_as_resolved": "17%"}}}, "atoms_in_the_cell": {"Hf": 19, "Mg": 11, "O": 64, "Ta": 6}, "density_g_per_cm3": 7.754, "youngs_modulus_gpa": 144.586, "mean_coordination": 5.667, "mean_bond_length_angstrom": 2.058, "formation_energy_ev_per_atom": -3.416, "static_dielectric_constant": 18.339, "refractive_index": 2.004, "tauc_gap_ev": 5.384, "bulk_modulus_gpa": 113.563, "shear_modulus_gpa": 56.137, "electronic_dielectric_constant": 3.894, "hse06_gap_between_levels_at_gamma_ev": 4.62, "failures": [], "structure_from_the_learned_potential": {"cubic_cell_side_angstrom": 10.8, "positions_angstrom": {"Hf": [[6.958, 2.207, 8.441], [4.117, 2.762, 0.01], [0.532, 4.634, 5.832], [7.67, 1.284, 2.69], [5.054, 7.543, 4.117], [3.045, 6.114, 9.366], [1.996, 0.071, 7.527], [2.366, 7.64, 1.84], [6.604, 3.001, 5.411], [8.101, 5.139, 3.407], [0.308, 2.236, 2.944], [8.777, 4.022, 0.184], [2.347, 9.969, 4.165], [3.549, 4.089, 3.572], [5.344, 5.561, 1.181], [3.644, 3.389, 6.892], [1.517, 10.397, 0.013], [7.441, 8.205, 1.852], [9.671, 1.324, 5.79]], "Mg": [[2.638, 7.36, 6.428], [9.358, 10.058, 8.347], [6.856, 0.528, 10.753], [10.261, 7.281, 0.806], [8.85, 7.142, 6.741], [5.468, 5.97, 7.358], [8.196, 4.622, 7.385], [9.741, 1.108, 10.522], [10.183, 10.247, 2.712], [1.065, 4.591, 1.232], [0.041, 6.395, 8.754]], "O": [[3.439, 0.867, 0.635], [2.119, 3.159, 0.343], [0.602, 8.821, 3.327], [5.985, 1.442, 6.814], [7.388, 4.971, 5.311], [9.971, 5.491, 7.131], [0.025, 0.344, 7.036], [4.067, 0.056, 3.635], [9.365, 5.948, 10.32], [5.154, 9.916, 7.29], [9.094, 7.054, 2.511], [8.296, 10.49, 6.514], [8.705, 8.443, 0.257], [4.129, 5.904, 2.961], [10.316, 2.944, 9.954], [1.278, 5.178, 9.958], [1.089, 8.37, 0.406], [1.52, 1.188, 9.285], [1.795, 3.546, 2.866], [7.368, 6.381, 7.938], [3.017, 9.859, 9.149], [8.27, 1.896, 0.847], [6.933, 8.931, 8.946], [7.857, 3.813, 9.193], [4.695, 3.144, 4.899], [10.611, 10.283, 9.845], [2.929, 1.471, 6.667], [0.858, 6.351, 2.157], [3.141, 8.101, 3.751], [6.274, 8.984, 4.919], [1.801, 7.164, 8.231], [2.654, 9.684, 1.791], [9.45, 1.005, 3.759], [10.74, 2.86, 5.002], [1.11, 6.611, 5.272], [6.756, 0.969, 4.551], [5.928, 0.96, 1.761], [3.342, 2.995, 8.915], [7.625, 3.151, 3.567], [9.965, 5.287, 4.259], [8.384, 2.626, 6.651], [1.156, 0.689, 3.923], [0.255, 0.744, 1.383], [6.634, 6.62, 3.094], [2.528, 4.325, 5.378], [10.1, 3.752, 1.797], [4.637, 7.429, 8.816], [4.62, 3.636, 1.852], [5.694, 1.861, 9.883], [3.629, 5.262, 7.682], [1.223, 3.648, 7.521], [7.317, 4.719, 1.426], [5.392, 9.921, 10.735], [8.182, 10.06, 2.298], [9.367, 7.946, 5.1], [5.855, 3.876, 7.216], [5.452, 8.824, 2.285], [4.566, 6.931, 5.874], [6.6, 7.027, 0.265], [2.304, 9.422, 6.099], [4.696, 4.757, 10.315], [8.14, 0.743, 9.183], [9.437, 7.997, 8.421], [3.588, 6.809, 0.54]], "Ta": [[1.331, 3.091, 9.364], [4.883, 9.24, 9.018], [10.587, 7.162, 4.001], [7.888, 7.455, 9.557], [4.494, 10.51, 1.815], [6.511, 10.494, 5.976]]}}, "structure_relaxed_by_dft": {"cubic_cell_side_angstrom": 10.73, "positions_angstrom": {"Hf": [[6.941, 2.177, 8.366], [4.131, 2.723, 0.022], [0.529, 4.618, 5.794], [7.581, 1.299, 2.648], [5.022, 7.466, 4.109], [3.021, 6.104, 9.324], [1.981, 0.053, 7.511], [2.395, 7.566, 1.886], [6.578, 2.989, 5.359], [8.076, 5.099, 3.348], [0.269, 2.227, 2.935], [8.716, 3.984, 0.16], [2.322, 9.939, 4.162], [3.512, 4.073, 3.557], [5.3, 5.529, 1.177], [3.641, 3.339, 6.84], [1.532, 10.304, 0.026], [7.374, 8.148, 1.829], [9.639, 1.285, 5.739]], "Mg": [[2.622, 7.337, 6.366], [9.327, 9.999, 8.269], [6.847, 0.475, 10.668], [10.212, 7.25, 0.795], [8.76, 7.119, 6.664], [5.423, 5.9, 7.355], [8.129, 4.596, 7.305], [9.713, 1.083, 10.44], [10.082, 10.18, 2.687], [1.05, 4.557, 1.236], [0.037, 6.375, 8.678]], "O": [[3.388, 0.846, 0.621], [2.151, 3.166, 0.357], [0.61, 8.775, 3.276], [5.918, 1.445, 6.76], [7.364, 4.962, 5.26], [9.894, 5.477, 7.073], [0.022, 0.298, 7.014], [4.045, 0.093, 3.648], [9.299, 5.931, 10.238], [5.065, 9.853, 7.214], [9.03, 7.015, 2.481], [8.227, 10.43, 6.443], [8.653, 8.419, 0.251], [4.018, 5.905, 2.911], [10.272, 2.924, 9.922], [1.266, 5.151, 9.902], [1.137, 8.271, 0.407], [1.495, 1.168, 9.248], [1.778, 3.498, 2.856], [7.311, 6.346, 7.888], [2.994, 9.77, 9.123], [8.225, 1.888, 0.815], [6.889, 8.914, 8.866], [7.811, 3.796, 9.112], [4.667, 3.137, 4.869], [10.564, 10.17, 9.784], [2.871, 1.453, 6.592], [0.866, 6.298, 2.17], [3.121, 8.067, 3.794], [6.267, 8.876, 4.894], [1.79, 7.13, 8.155], [2.633, 9.623, 1.826], [9.334, 0.993, 3.727], [10.649, 2.857, 4.968], [1.112, 6.586, 5.243], [6.659, 0.966, 4.485], [5.844, 1.018, 1.708], [3.348, 2.894, 8.853], [7.582, 3.137, 3.527], [9.915, 5.259, 4.227], [8.342, 2.589, 6.593], [1.048, 0.675, 3.996], [0.257, 0.74, 1.392], [6.558, 6.537, 3.04], [2.52, 4.32, 5.351], [9.992, 3.767, 1.829], [4.626, 7.364, 8.73], [4.612, 3.623, 1.862], [5.674, 1.793, 9.8], [3.601, 5.178, 7.681], [1.2, 3.639, 7.477], [7.265, 4.684, 1.387], [5.36, 9.821, 10.704], [8.081, 10.016, 2.242], [9.295, 7.946, 5.048], [5.861, 3.855, 7.171], [5.391, 8.752, 2.3], [4.537, 6.837, 5.857], [6.558, 6.987, 0.245], [2.277, 9.354, 6.077], [4.671, 4.714, 10.236], [8.136, 0.727, 9.113], [9.383, 7.96, 8.341], [3.611, 6.802, 0.525]], "Ta": [[1.354, 3.08, 9.307], [4.869, 9.173, 8.955], [10.525, 7.13, 3.972], [7.852, 7.412, 9.483], [4.46, 10.442, 1.816], [6.44, 10.432, 5.911]]}}, "run_times": ["melt and quench on the learned potential PET-MAD-S 1.6 (with VASP's single points, to correct its pressure), 6 runs (97 to 102 atoms): 3,431 to 6,330 s each on 4 vCPUs (AMD EPYC, Intel Xeon).", "r²SCAN+rVV10 relaxation in VASP, 6 runs (97 to 102 atoms): 468 to 736 s each on 16 vCPUs (AMD EPYC).", "r²SCAN response to a field in VASP, 4 runs (100 to 102 atoms): 932 to 1,422 s each on 16 vCPUs (AMD EPYC).", "r²SCAN+rVV10 force constants in VASP, 4 runs (100 to 102 atoms): 506 to 686 s each on 16 vCPUs (AMD EPYC, Intel Xeon).", "r²SCAN+rVV10 elastic constants in VASP, 6 runs (97 to 102 atoms): 700 to 1,247 s each on 16 vCPUs (AMD EPYC, Intel Xeon).", "HSE06 levels in VASP, 4 runs (100 to 102 atoms): 177 to 257 s each on 16 vCPUs (AMD EPYC, Intel Xeon).", "r²SCAN optical spectrum in VASP, 4 runs (100 to 102 atoms): 532 to 1,078 s each on 16 vCPUs (AMD EPYC, Intel Xeon)."]}